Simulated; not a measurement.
{"formula": "Pd2GeO6", "space_group": "Pnnm", "property": "relaxed structure and formation energy", "method": {"name": "r²SCAN", "program": "dft", "known_error": "On oxides and halides in our tests, it missed measured formation enthalpies by 0.07 eV per atom and volumes by 1% on average. Its competing phases and elements may have used any of our builds. Put on one zero, their energies agreed within 0.13 meV per atom in nine of ten, but about one magnetic run in fifty ended in another state."}, "notes": ["A learned potential took the relaxation's first steps, and DFT finished it. No distortion of lower symmetry was looked for, except any that an order of spins or orbitals brings, so the crystal may be unstable against one.", "The hull is built from a list of measured and predicted phases of these elements, in the same method. Most of those were relaxed by a learned potential and then loosely by DFT, which in a few left the potential's cell as it was.", "In our tests the cohesive energies of 22 transition metals missed by 0.4 eV per atom on average, and a compound carries its elements' errors in proportion.", "A label such as O1 counts that element's sites, in the structure's order.", "The formation energy is relative to fcc Pd (ferromagnetic in r²SCAN, unlike the real metal; the moments lower that metal by about 10 meV per Pd atom), diamond Ge and O₂ molecules."], "caution": "Some of these results are doubtful; see the notes after them.", "structure": {"cell": {"a": 4.321, "b": 5.057, "c": 8.546}, "sites": [["Pd", "4e", 0, 0, 0.1779], ["Ge", "2c", 0, 0.5, 0], ["O", "4g", 0.2214, 0.1767, 0], ["O", "8h", 0.2482, 0.6688, 0.1539]], "relaxed_in": "r²SCAN", "before_relaxation": {"source": "a calculated one from the Open Quantum Materials Database", "space_group": "Pnnm", "cell": {"a": 4.452, "b": 5.117, "c": 8.351}, "sites": [["Pd", "4e", 0, 0, 0.1794], ["Ge", "2c", 0, 0.5, 0], ["O", "4g", 0.2251, 0.1798, 0], ["O", "8h", 0.2485, 0.6728, 0.1524]]}}, "values": {"formation_energy_eV_per_atom": -0.859, "energy_above_hull_meV_per_atom": 47, "cohesive_energy_eV_per_atom": 4.09, "band_gap_eV": 0.53, "gap_is_direct": false, "least_direct_gap_eV": 0.72, "density_g_per_cm3": 6.78, "volume_Å3_per_atom": 10.37, "magnetic_order": "none", "dimensions_of_bonding": 3, "is_polar": false, "nearest_neighbours_Å": {"Ge–O": 1.89, "Pd–O": 1.99}, "neighbours": {"Pd": "6 O (2 at 1.99, 2 at 2.00 and 2 at 2.01 Å) [PdO₆ octahedron, angles 79 to 98°]", "Ge": "6 O (2 at 1.89 and 4 at 1.90 Å) [GeO₆ octahedron, angles 84 to 96°]", "O1": "1 Ge at 1.89 Å and 2 Pd at 2.01 Å", "O2": "1 Ge at 1.90 Å and 2 Pd at 1.99 and 2.00 Å"}, "shortest_distances_of_other_pairs_Å": {"Pd–Ge": 2.95, "Pd–Pd": 3.04}, "lowest_mixture_of_other_formulas": [{"formula": "PdO2", "space_group": "Pnnm", "share_of_atoms": 0.667, "formation_energy_eV_per_atom": -0.449, "structure_is_by_analogy": true}, {"formula": "GeO2", "space_group": "P4_2/mnm", "share_of_atoms": 0.333, "formation_energy_eV_per_atom": -1.818, "structure_is_from": "the Materials Project"}], "energy_above_that_mixture_meV_per_atom": 47}, "notes_on_the_results": {"notes": ["With a gap as narrow as this crystal's, r²SCAN can put the wrong valley lowest, as it does in Ge.", "Through its 6 O, Pd shares edges with 1 Pd and 2 Ge, and corners with 4 Pd (Pd–O–Pd 125°) and 2 Ge. Through its 6 O, Ge shares edges with 4 Pd, and corners with 4 Pd.", "Another structure of this formula, one from Alexandria in space group C2/m, lies 11 meV per atom above the crystal.", "No moments survive from a start with parallel spins.", "The band gap is indirect, from the zone-boundary point k = (0, 0.5, 0.5) to a point near k = (0, 0.28, 0). The least direct gap lies at a point near k = (0.1, 0.33, 0). Here k is in the reciprocal axes of the conventional cell.", "In our tests on compounds of Rh, Ir, Pd, Pt or Au with oxygen or a halogen, so narrow a gap in r²SCAN was typically 45 to 65% narrower than HSE06's, which may itself be too wide."]}, "run_times": {"relaxation_and_ground_state": ["The learned potential PET-MAD, first guess at the structure, which DFT may not use (18 atoms): 10 s on 4 vCPUs (Intel Xeon).", "r²SCAN single point, 3 runs (18 atoms): from 18 s (180 k-points) to 24 s (256 k-points) on 4 vCPUs, summing to 65 s.", "r²SCAN relaxation (18 atoms, 108 k-points, 7 steps): 11 s on 16 vCPUs (AMD EPYC).", "r²SCAN single point with band energies (18 atoms, 120 k-points, bands at 139 k-points): 14 s on 16 vCPUs (AMD EPYC).", "r²SCAN single point with band energies, 2 runs (18 atoms, 120 k-points): 16 s (bands at 16 k-points) and 18 s (bands at 40 k-points) on 4 vCPUs (AMD EPYC).", "Together these used 14 vCPU-minutes."]}}